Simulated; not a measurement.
{"formula": "La2FeAgN", "space_group": "P4/mmm", "property": "magnetic ground state among collinear orders", "method": {"name": "r²SCAN", "program": "dft", "known_error": "On metals of V to Ni other than oxides and halides in our tests, it told rightly whether a magnet has a net moment or is an antiferromagnet in 82 of 96, made strong magnets' net moments 14% too large on average, and gave moments to 13 of 22 that have no magnetic order. Its competing phases and elements may have used any of our builds. Put on one zero, their energies agreed within 0.13 meV per atom in nine of ten, but about one magnetic run in fifty ended in another state."}, "notes": ["The moments are spins alone, and a site's is that within a sphere whose radius is about 0.4 of its atom's shortest bond.", "Plain r²SCAN's moments in the antiferromagnetic metals that we tested were about right where the measured ones are large, but 1 to 2 μB too high where those are about 2 μB or less. Plain r²SCAN also gives moments, small or large, to many metals that have no magnetic order.", "r²SCAN puts the magnetic metals Cr, Fe and Co too low in energy beside many of their compounds, so this crystal's energy above the hull may be too high."], "caution": "Some of these results are doubtful; see the notes after them.", "values": {"magnetic_order": "antiferromagnetic", "kind_of_order_is_decided_in_this_method": true, "net_moment_μB_per_formula_unit": 0.0, "site_moments_μB": {"Fe": [2.2, -2.2], "Ag": [0.04, -0.04]}, "list_of_orders": [{"order": "the ground state's order (spins opposed in all of the Fe–Fe pairs at 3.77 Å and none at 5.31 Å)", "energy_meV_per_magnetic_atom": -205}, {"order": "spins opposed in all of the Fe–Fe pairs at 3.77 Å and 1/4 at 5.31 Å", "energy_meV_per_magnetic_atom": -192}, {"order": "spins opposed in all of the Fe–Fe pairs at 3.77 Å and half at 5.31 Å", "energy_meV_per_magnetic_atom": -167}, {"order": "spins opposed in all of the Fe–Fe pairs at 3.77 Å and 3/4 at 5.31 Å", "energy_meV_per_magnetic_atom": -162}, {"order": "parallel spins", "energy_meV_per_magnetic_atom": 0}]}, "structure": {"cell": {"a": 5.343, "c": 3.691}, "sites": [["La", "2e", 0, 0.5, 0.5], ["Fe", "1a", 0, 0, 0], ["Ag", "1c", 0.5, 0.5, 0], ["N", "1b", 0, 0, 0.5]], "relaxed_in": "r²SCAN", "starting_structure": "a calculated one from the Alexandria database"}, "ground_state": {"method": "r²SCAN", "program": "dft", "energy_above_hull_meV_per_atom": 71}, "notes_on_the_results": {"notes": ["By their coarse meshes of k-points, the list's energies can be several meV off.", "Spins are opposed in all of the Fe–Fe pairs at 3.69 Å and in none at 5.34 Å. The spins form alternating (001) layers, 3.7 Å apart. The pairs that N bridges at over 140° are Fe–N–Fe at 3.69 Å (180°), all opposed.", "This is the lowest state found from nine collinear starts. The list's distances and energies, per Fe, are from rougher runs with fewer k-points, on the structure relaxed from parallel spins. With the two compared states relaxed and with the full k-points, this state lies 229 meV per Fe below parallel spins. The list leaves out further states, from −159 up."]}}